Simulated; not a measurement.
{"material": "P-3m1 Co₂AlSi₂(01-11) on R-3 Mo₃Te₄(11-20)", "family": "joints between two conductors", "design": {"substrate": "Mo3Te4", "film": "Co2AlSi2", "fit": 1}, "method": "One abrupt interface between two stoichiometric slabs in vacuum, at 0 K, with the film strained to the substrate. Indices are on the axes of each space group's standard setting. Each crystal was relaxed beforehand in r²SCAN+rVV10 in VASP. The learned potential PET-MAD ranked its faces and endings, and with D3 chose the arrangement, and but for magnetic metals and some other magnets set the film's thinning and inner displacements and each slab's far face, which DFT holds as they are. r²SCAN+rVV10 in our DFT code (PAW, 480 eV, dipole correction) relaxed up to 6 Å on each side of the interface, and the same atoms of each slab alone, for up to three pairs of endings. The values are those of the pair with the highest work of separation less the cost of its two cuts, which is the potential's less what the bare slabs gain in DFT.", "check_against_measurements": {"summary": "The works were compared with published values for 30 pairs. The 6 pairs of solid elements, whose values rest on estimated surface energies, were 0.27 J/m² off (root mean square), but the 24 of a metal on a carbide, nitride or boride, mostly measured as liquid drops and then raised by 28% (the median by which the solid metals' calculated surface energies exceed their liquids' measured surface tensions), were 1.3 J/m² too high on average, and their differences hardly beat predicting none (1.15 against 1.26 J/m²). The work functions of 41 faces, nearly all of elements, were 0.31 eV off, and 0.11 eV too low on average. Works between other compounds, and the distance, are unchecked. About a fifth of the library was added after this comparison: most of its magnets, ordered alloys and semimetals, every crystal of over 24 atoms, and those with Pr, Nd or a noble gas.", "properties": {"work of separation": {"bar": "missed, with an error in a change of 1.18 J/m², against a bar of 0.45 and 1.44 for predicting no change", "least_change_taken_as_resolved": "1.45 J/m²"}, "contact potential": {"bar": "missed, with an error in a change of 0.41 eV, against a bar of 0.30 and 0.82 for predicting no change", "least_change_taken_as_resolved": "0.45 eV"}}}, "warnings": ["Nothing tests how far the two crystals would react in time, or whether this interface could be grown. Other faces, endings or oxygen contents can give very different values."], "caution": "Some of these results are doubtful; see the notes after them.", "substrate": {"formula": "Mo3Te4", "space_group": "R-3", "lattice_lengths_A": [10.278, 10.278, 11.773], "face": "(11-20)", "cells_in_the_ending": 1, "outer_planes_before_relaxing": "Te, Te at 1.3 Å, MoTe at 1.8 Å, Mo₂ at 2.4 Å (the cut goes through a plane of Te₂, and leaves it partly filled, with Te)", "on_the_relaxed_bare_face": "each element's outermost atom lies at a depth of 0.0 Å for Te and 1.6 Å for Mo", "bare_work_function_eV": 5.17}, "film": {"formula": "Co2AlSi2", "space_group": "P-3m1", "lattice_lengths_A": [3.884, 3.884, 4.58], "face": "(01-11)", "cells_in_the_ending": 1, "outer_planes_before_relaxing": "Si, Co at 0.4 Å, Al at 0.9 Å, Co at 1.3 Å", "on_the_relaxed_bare_face": "each element's outermost atom lies at a depth of 0.0 Å for Si, 0.2 Å for Co and 0.3 Å for Al", "note": "The lattice lengths are the unstrained crystal's, and the bare levels the strained film's.", "bare_work_function_eV": 4.83}, "fit": "6 cells of Co₂AlSi₂(01-11) on 2 of Mo₃Te₄(11-20), with [2-1-10] along [0001], in 139.7 Å² and 234 atoms; the film is strained by +4.4% and +1.0% in the plane and −2.1% along its normal", "values": {"work_of_separation_J_per_m2": 0.82, "shortest_distance_across_A": 2.38, "contact_potential_eV": -0.35}, "standard_errors": {}, "definitions": {"work_of_separation_J_per_m2": "The energy to part the interface into two relaxed slabs, with the film still strained.", "shortest_distance_across_A": "The shortest distance between an atom of the substrate and one of the film.", "contact_potential_eV": "The film's work function less the substrate's, on the bare faces that join."}, "search": ["the learned potential PET-MAD, with D3's dispersion, relaxed 32 placings, and has a work of separation of 0.99 J/m² for this one", "Mo₃Te₄ ends, before relaxing and in one cell of its face, in Te, Te at 1.3 Å, MoTe at 1.8 Å, Mo₂ at 2.4 Å (the cut goes through a plane of Te₂, and leaves it partly filled, with Te)", "Co₂AlSi₂ ends, before relaxing and in one cell of its face, in Si, Co at 0.4 Å, Al at 0.9 Å, Co at 1.3 Å"], "other_endings": [], "bonding": "shortest distance across 2.38 Å (Co–Te, the film's atom first); contacts within 1.17 times their covalent radii and 0.7 Å of both atoms' shortest: Co–Te 5.7 per nm² at 2.38–2.75 Å, Al–Te 2.9 per nm² at 2.67–3.01 Å, Si–Te 2.1 per nm² at 2.71–2.75 Å, Al–Mo 1.4 per nm² at 2.90–3.19 Å, Si–Mo 0.7 per nm² at 2.92 Å, Co–Mo 0.7 per nm² at 3.02 Å", "structure": {"cell_A": [[6.494, 9.82, 0.0], [-7.734, 9.82, 0.0], [0.0, 0.0, 43.2]], "symbols": "Te Te Mo Te Mo Mo Te Te Mo Mo Te Mo Te Te Te Te Mo Te Mo Mo Te Te Mo Mo Te Mo Te Te Te Te Mo Te Mo Mo Te Te Mo Mo Te Mo Te Te Te Te Mo Te Mo Mo Te Te Mo Mo Te Mo Te Te Te Te Mo Te Mo Mo Te Te Mo Mo Te Mo Te Te Te Te Mo Te Mo Mo Te Te Mo Mo Te Mo Te Te Si Co Al Co Si Si Co Al Co Si Si Co Al Co Si Si Co Al Co Si Si Co Al Co Si Si Co Al Co Si Si Co Al Co Si Si Co Al Co Si Si Co Al Co Si Si Co Al Co Si Si Co Al Co Si Si Co Al Co Si Si Co Al Co Si Si Co Al Co Si Si Co Al Co Si Si Co Al Co Si Si Co Al Co Si Si Co Al Co Si Si Co Al Co Si Si Co Al Co Si Si Co Al Co Si Si Co Al Co Si Si Co Al Co Si Si Co Al Co Si Si Co Al Co Si Si Co Al Co Si Si Co Al Co Si Si Co Al Co Si Si Co Al Co Si Si Co Al Co Si", "substrate_atoms": 84, "positions_from_the_learned_potential_A": [[2.51, 4.14, 7.07], [-1.73, 14.19, 8.3], [3.73, 5.94, 8.75], [1.45, 7.41, 8.87], [-4.07, 13.14, 9.42], [1.47, 4.77, 9.59], [5.13, 7.78, 10.21], [-6.34, 11.87, 10.21], [-2.7, 14.94, 10.88], [2.81, 6.58, 11.12], [-2.59, 12.24, 11.55], [-5.02, 13.7, 11.78], [0.49, 5.51, 12.11], [2.11, 9.15, 12.17], [-3.67, 15.42, 13.44], [5.69, 9.22, 13.51], [-3.66, 10.85, 13.83], [-6.05, 12.29, 14.02], [3.36, 8.17, 14.48], [1.14, 9.64, 14.72], [-2.3, 12.66, 15.37], [1.06, 6.98, 15.37], [-2.38, 10.0, 16.02], [-4.6, 11.47, 16.26], [4.81, 7.35, 16.71], [2.42, 8.79, 16.91], [-6.93, 10.42, 17.23], [2.43, 4.22, 17.3], [-3.44, 10.6, 18.58], [-1.71, 13.99, 18.64], [3.82, 5.88, 18.89], [1.54, 7.5, 19.23], [-4.08, 13.12, 19.79], [1.56, 4.84, 19.96], [-2.41, 17.53, 20.05], [1.53, 2.42, 21.22], [-2.64, 14.96, 21.09], [3.12, 6.79, 21.42], [-2.59, 12.26, 21.99], [-4.73, 14.3, 22.39], [0.5, 6.17, 22.17], [4.98, 8.71, 22.97], [1.89, 13.96, 7.07], [-1.11, 4.38, 8.3], [-3.38, 5.94, 8.75], [-5.66, 7.41, 8.87], [3.04, 13.14, 9.42], [0.85, 14.59, 9.59], [-1.99, 7.78, 10.21], [0.77, 11.87, 10.21], [-2.08, 5.12, 10.88], [-4.31, 6.58, 11.12], [4.52, 12.24, 11.55], [2.1, 13.7, 11.78], [-0.13, 15.33, 12.11], [-5.0, 9.15, 12.17], [-3.05, 5.6, 13.44], [-1.42, 9.22, 13.51], [3.45, 10.85, 13.83], [1.06, 12.29, 14.02], [-3.75, 8.17, 14.48], [-5.97, 9.64, 14.72], [-1.68, 2.84, 15.37], [0.44, 16.8, 15.37], [4.73, 10.0, 16.02], [2.51, 11.47, 16.26], [-2.3, 7.35, 16.71], [-4.69, 8.79, 16.91], [0.18, 10.42, 17.23], [1.81, 14.04, 17.3], [3.74, 10.6, 18.59], [-1.0, 4.35, 18.73], [-3.32, 5.94, 18.86], [0.61, 17.09, 18.89], [3.14, 13.16, 19.77], [0.89, 14.49, 19.82], [-2.09, 7.95, 20.22], [0.95, 11.96, 20.94], [-2.07, 5.33, 21.09], [-4.43, 6.72, 21.06], [-1.81, 2.8, 22.14], [2.2, 14.05, 22.19], [-0.22, 15.47, 22.26], [-3.02, 6.6, 23.26], [0.63, 4.4, 36.13], [0.72, 6.69, 35.86], [-1.54, 5.83, 35.76], [-1.51, 8.16, 35.14], [2.35, 5.61, 34.79], [0.05, 7.14, 33.74], [-2.18, 6.26, 33.34], [-2.18, 8.61, 32.94], [1.67, 6.06, 32.5], [-0.57, 5.19, 32.14], [-2.8, 6.67, 31.1], [0.99, 4.16, 30.72], [0.99, 6.52, 30.29], [-1.18, 5.6, 29.87], [-1.26, 8.01, 29.48], [0.4, 4.57, 28.45], [0.33, 6.98, 28.09], [-1.86, 6.06, 27.72], [-1.87, 8.43, 27.26], [1.92, 5.89, 26.78], [-0.26, 7.45, 25.87], [-2.45, 6.51, 25.57], [1.77, 15.36, 25.03], [1.28, 6.3, 24.57], [-0.7, 5.27, 24.77], [-3.24, 9.31, 36.13], [-3.15, 11.6, 35.86], [-5.41, 10.74, 35.76], [-5.38, 13.07, 35.14], [-1.52, 10.52, 34.79], [-3.82, 12.04, 33.74], [-6.05, 11.17, 33.34], [1.69, 3.7, 32.94], [-2.2, 10.97, 32.5], [-4.44, 10.1, 32.14], [1.07, 1.76, 31.1], [-2.87, 9.07, 30.72], [-2.88, 11.43, 30.29], [-5.05, 10.51, 29.87], [-5.12, 12.92, 29.48], [-3.48, 9.5, 28.45], [-3.56, 11.89, 28.07], [-5.74, 10.98, 27.66], [1.99, 3.51, 27.2], [-1.96, 10.88, 26.76], [-4.17, 12.28, 25.82], [-6.39, 11.38, 25.46], [5.63, 10.56, 25.01], [-2.63, 11.3, 24.51], [-4.72, 10.28, 24.37], [2.79, 7.67, 36.13], [2.89, 9.96, 35.86], [0.62, 9.11, 35.76], [0.66, 11.44, 35.14], [4.51, 8.89, 34.79], [2.21, 10.41, 33.74], [-0.02, 9.53, 33.34], [-0.02, 11.88, 32.94], [3.83, 9.34, 32.5], [1.6, 8.46, 32.14], [-0.64, 9.94, 31.1], [3.16, 7.43, 30.72], [3.15, 9.79, 30.29], [0.98, 8.87, 29.87], [0.91, 11.28, 29.48], [2.55, 7.83, 28.44], [2.46, 10.25, 28.09], [0.28, 9.36, 27.66], [0.27, 11.71, 27.21], [4.07, 9.16, 26.85], [1.8, 10.68, 25.84], [-0.36, 9.78, 25.43], [-2.53, 8.97, 24.98], [3.4, 9.61, 24.7], [1.34, 8.67, 24.44], [-1.07, 12.58, 36.13], [-0.98, 14.87, 35.86], [-3.24, 14.02, 35.76], [-3.21, 16.35, 35.14], [0.64, 13.8, 34.79], [-1.65, 15.32, 33.74], [-3.88, 14.44, 33.34], [3.85, 6.97, 32.94], [-0.03, 14.25, 32.5], [-2.27, 13.37, 32.14], [3.23, 5.03, 31.1], [-0.71, 12.34, 30.72], [-0.71, 14.7, 30.29], [-2.88, 13.78, 29.87], [-2.96, 16.19, 29.48], [-1.33, 12.75, 28.45], [-1.41, 15.15, 28.07], [-3.6, 14.25, 27.62], [4.14, 6.78, 27.17], [0.19, 14.06, 26.83], [-2.03, 15.56, 25.83], [-4.29, 14.65, 25.34], [1.41, 3.79, 24.67], [-0.42, 14.54, 24.64], [-2.57, 13.66, 24.29], [4.96, 10.94, 36.13], [-1.44, 3.42, 35.86], [2.79, 12.38, 35.76], [-3.67, 4.89, 35.14], [0.18, 2.34, 34.79], [-2.12, 3.86, 33.74], [2.15, 12.8, 33.34], [2.15, 15.16, 32.94], [-0.5, 2.79, 32.5], [3.76, 11.74, 32.14], [1.53, 13.21, 31.1], [5.32, 10.71, 30.72], [-1.18, 3.24, 30.29], [3.15, 12.15, 29.87], [-3.42, 4.73, 29.48], [4.71, 11.11, 28.45], [-1.86, 3.68, 28.1], [2.42, 12.61, 27.66], [-4.02, 5.14, 27.25], [-0.22, 2.65, 26.84], [-2.53, 4.02, 25.9], [1.77, 13.04, 25.41], [-0.34, 12.12, 24.77], [-0.92, 3.07, 24.68], [3.41, 11.91, 24.37], [1.09, 15.85, 36.13], [-5.31, 8.33, 35.86], [-1.08, 17.29, 35.76], [-7.54, 9.8, 35.14], [-3.68, 7.25, 34.79], [-5.98, 8.77, 33.74], [-1.72, 17.71, 33.34], [6.02, 10.25, 32.94], [-4.36, 7.7, 32.5], [-0.11, 16.65, 32.14], [5.4, 8.3, 31.1], [1.45, 15.62, 30.72], [-5.04, 8.15, 30.29], [-0.72, 17.06, 29.87], [-7.29, 9.64, 29.48], [0.84, 16.02, 28.45], [-5.73, 8.6, 28.09], [-1.42, 17.51, 27.64], [6.31, 10.03, 27.25], [-4.1, 7.56, 26.89], [-6.33, 9.1, 25.85], [-2.09, 17.95, 25.4], [3.53, 7.1, 24.66], [-4.72, 8.0, 24.72], [-0.28, 16.86, 24.58]], "relaxed_positions_A": [[2.51, 4.14, 7.07], [-1.73, 14.19, 8.3], [3.73, 5.94, 8.75], [1.45, 7.41, 8.87], [-4.07, 13.14, 9.42], [1.47, 4.77, 9.59], [5.13, 7.78, 10.21], [-6.34, 11.87, 10.21], [-2.7, 14.94, 10.88], [2.81, 6.58, 11.12], [-2.59, 12.24, 11.55], [-5.02, 13.7, 11.78], [0.49, 5.51, 12.11], [2.11, 9.15, 12.17], [-3.67, 15.42, 13.44], [5.69, 9.22, 13.51], [-3.66, 10.85, 13.83], [-6.05, 12.29, 14.02], [3.36, 8.17, 14.48], [1.14, 9.64, 14.72], [-2.3, 12.66, 15.37], [1.06, 6.98, 15.37], [-2.38, 10.0, 16.02], [-4.6, 11.47, 16.26], [4.81, 7.35, 16.71], [2.42, 8.79, 16.91], [-6.93, 10.42, 17.23], [2.43, 4.22, 17.3], [-3.42, 10.56, 18.58], [-1.7, 13.99, 18.68], [3.83, 5.88, 18.9], [1.49, 7.47, 19.17], [-4.06, 13.11, 19.8], [1.59, 4.85, 19.99], [-2.37, 17.56, 20.03], [1.59, 2.41, 21.29], [-2.61, 14.98, 21.1], [3.11, 6.83, 21.27], [-2.56, 12.27, 22.01], [-4.72, 14.31, 22.42], [0.59, 6.21, 22.24], [4.9, 8.58, 23.01], [1.89, 13.96, 7.07], [-1.11, 4.38, 8.3], [-3.38, 5.94, 8.75], [-5.66, 7.41, 8.87], [3.04, 13.14, 9.42], [0.85, 14.59, 9.59], [-1.99, 7.78, 10.21], [0.77, 11.87, 10.21], [-2.08, 5.12, 10.88], [-4.31, 6.58, 11.12], [4.52, 12.24, 11.55], [2.1, 13.7, 11.78], [-0.13, 15.33, 12.11], [-5.0, 9.15, 12.17], [-3.05, 5.6, 13.44], [-1.42, 9.22, 13.51], [3.45, 10.85, 13.83], [1.06, 12.29, 14.02], [-3.75, 8.17, 14.48], [-5.97, 9.64, 14.72], [-1.68, 2.84, 15.37], [0.44, 16.8, 15.37], [4.73, 10.0, 16.02], [2.51, 11.47, 16.26], [-2.3, 7.35, 16.71], [-4.69, 8.79, 16.91], [0.18, 10.42, 17.23], [1.81, 14.04, 17.3], [3.72, 10.59, 18.58], [-0.98, 4.36, 18.75], [-3.32, 5.92, 18.91], [0.68, 17.13, 18.97], [3.17, 13.17, 19.77], [0.91, 14.5, 19.83], [-2.13, 7.98, 20.29], [0.98, 11.96, 20.91], [-2.02, 5.32, 21.12], [-4.41, 6.72, 21.12], [-1.76, 2.8, 22.15], [2.21, 14.01, 22.22], [-0.17, 15.45, 22.26], [-3.03, 6.5, 23.31], [0.58, 4.39, 36.22], [0.67, 6.68, 35.95], [-1.59, 5.83, 35.85], [-1.56, 8.16, 35.23], [2.3, 5.61, 34.88], [0.0, 7.13, 33.83], [-2.23, 6.25, 33.43], [-2.23, 8.61, 33.03], [1.62, 6.06, 32.59], [-0.62, 5.19, 32.23], [-2.85, 6.66, 31.19], [0.95, 4.16, 30.81], [0.94, 6.51, 30.38], [-1.23, 5.6, 29.96], [-1.3, 8.0, 29.57], [0.36, 4.55, 28.53], [0.29, 6.97, 28.18], [-1.9, 6.05, 27.79], [-1.91, 8.43, 27.32], [1.88, 5.88, 26.89], [-0.3, 7.42, 25.97], [-2.49, 6.51, 25.62], [1.74, 15.32, 25.09], [1.21, 6.27, 24.69], [-0.75, 5.24, 24.86], [-3.29, 9.3, 36.22], [-3.19, 11.59, 35.95], [-5.45, 10.74, 35.85], [-5.42, 13.07, 35.23], [-1.57, 10.52, 34.88], [-3.87, 12.04, 33.83], [-6.09, 11.16, 33.43], [1.64, 3.7, 33.03], [-2.25, 10.97, 32.59], [-4.48, 10.1, 32.23], [1.02, 1.75, 31.19], [-2.92, 9.07, 30.81], [-2.93, 11.42, 30.38], [-5.1, 10.51, 29.96], [-5.17, 12.91, 29.57], [-3.51, 9.49, 28.53], [-3.59, 11.88, 28.15], [-5.78, 10.97, 27.75], [1.95, 3.5, 27.26], [-2.0, 10.86, 26.83], [-4.2, 12.28, 25.9], [-6.42, 11.35, 25.53], [5.61, 10.52, 25.01], [-2.67, 11.3, 24.57], [-4.73, 10.26, 24.49], [2.75, 7.67, 36.22], [2.84, 9.96, 35.95], [0.58, 9.1, 35.85], [0.61, 11.43, 35.23], [4.46, 8.88, 34.88], [2.17, 10.4, 33.83], [-0.06, 9.53, 33.43], [-0.06, 11.88, 33.03], [3.79, 9.33, 32.59], [1.55, 8.46, 32.23], [-0.68, 9.94, 31.19], [3.11, 7.43, 30.81], [3.11, 9.79, 30.38], [0.94, 8.87, 29.96], [0.86, 11.28, 29.57], [2.52, 7.82, 28.53], [2.44, 10.24, 28.18], [0.24, 9.35, 27.75], [0.22, 11.7, 27.27], [4.02, 9.16, 26.91], [1.81, 10.67, 25.93], [-0.37, 9.77, 25.52], [-2.52, 8.93, 25.0], [3.38, 9.59, 24.74], [1.31, 8.65, 24.56], [-1.12, 12.57, 36.22], [-1.03, 14.87, 35.95], [-3.29, 14.01, 35.85], [-3.26, 16.34, 35.23], [0.6, 13.79, 34.88], [-1.7, 15.31, 33.83], [-3.93, 14.44, 33.43], [3.8, 6.97, 33.03], [-0.08, 14.24, 32.59], [-2.32, 13.37, 32.23], [3.18, 5.03, 31.19], [-0.76, 12.34, 30.81], [-0.76, 14.7, 30.38], [-2.93, 13.78, 29.96], [-3.0, 16.19, 29.57], [-1.36, 12.74, 28.53], [-1.44, 15.14, 28.16], [-3.63, 14.24, 27.7], [4.1, 6.76, 27.25], [0.14, 14.05, 26.89], [-2.07, 15.54, 25.91], [-4.33, 14.64, 25.4], [1.38, 3.75, 24.7], [-0.48, 14.53, 24.69], [-2.63, 13.64, 24.35], [4.91, 10.94, 36.22], [-1.49, 3.41, 35.95], [2.74, 12.37, 35.85], [-3.72, 4.89, 35.23], [0.13, 2.34, 34.88], [-2.16, 3.86, 33.83], [2.1, 12.8, 33.43], [2.1, 15.15, 33.03], [-0.54, 2.79, 32.59], [3.71, 11.73, 32.23], [1.48, 13.21, 31.19], [5.27, 10.7, 30.81], [-1.22, 3.24, 30.38], [3.1, 12.14, 29.96], [-3.47, 4.73, 29.57], [4.67, 11.1, 28.53], [-1.9, 3.67, 28.18], [2.38, 12.6, 27.75], [-4.06, 5.13, 27.32], [-0.28, 2.63, 26.9], [-2.56, 3.99, 25.98], [1.75, 13.02, 25.48], [-0.37, 12.1, 24.82], [-0.95, 3.05, 24.73], [3.38, 11.91, 24.4], [1.04, 15.85, 36.22], [-5.36, 8.32, 35.95], [-1.13, 17.28, 35.85], [-7.59, 9.8, 35.23], [-3.73, 7.25, 34.88], [-6.03, 8.77, 33.83], [-1.77, 17.71, 33.43], [5.97, 10.24, 33.03], [-4.41, 7.7, 32.59], [-0.15, 16.64, 32.23], [5.35, 8.3, 31.19], [1.41, 15.61, 30.81], [-5.09, 8.15, 30.38], [-0.77, 17.05, 29.96], [-7.33, 9.64, 29.57], [0.8, 16.0, 28.53], [-5.77, 8.6, 28.17], [-1.46, 17.5, 27.72], [6.27, 10.02, 27.31], [-4.13, 7.54, 26.96], [-6.35, 9.05, 25.93], [-2.11, 17.94, 25.46], [3.45, 7.13, 24.86], [-4.73, 7.97, 24.77], [-0.3, 16.84, 24.64]], "largest_force_eV_per_A": 0.065}, "notes_on_the_results": {"warnings": ["The joined cell has rearranged, moving an atom of Te in Mo₃Te₄ by 3.2 Å, and another search could end elsewhere.", "The crystals have begun to react or mix, and the values include that. These atoms have lost at least half of their shortest bonds to their own crystal, and are bonded to the other: 1 Te of Mo₃Te₄ (from Mo to Co)."]}, "run_times": ["structure search with the learned potential PET-MAD and D3 (234 atoms): 582 s on 16 vCPUs (AMD EPYC).", "r²SCAN+rVV10 relaxation of a slab in our DFT code, 3 runs (84 to 234 atoms): 189 to 1,516 s each on 16 vCPUs (AMD EPYC, Intel Xeon).", "r²SCAN+rVV10 single point of a slab in our DFT code (234 atoms): 638 s on 60 vCPUs (Intel Xeon).", "r²SCAN+rVV10 single point of a slab in our DFT code, 2 runs (84 to 150 atoms): 266 to 285 s each on 16 vCPUs (AMD EPYC)."]}